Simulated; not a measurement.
{"formula": "Bi2Fe4O9", "space_group": "Pbam", "property": "relaxed structure and ground state", "method": {"name": "PBEsol", "program": "dft", "in_general": "The crystal is relaxed with density functional theory in a plane-wave PAW code, using PBEsol, a GGA functional, with spin. DFT starts from a learned potential's guess (PET-MAD or PET-OMat) where that lies near the starting structure, and from the starting structure too where the guess goes far. A few collinear magnetic orders are tried wherever a moment survives, and the relaxation keeps the starting symmetry unless such an order lowers it. All this is at 0 K, for perfectly ordered crystals, without zero-point energy, spin–orbit coupling, a Hubbard U or long-range dispersion forces.", "caveats": ["Spin–orbit coupling, which is left out, may narrow or close this gap. In our tests on 266 insulators with bismuth, pooled over methods from PBE and r²SCAN to hybrids and G₀W₀, it took 0.45 eV off the gap in the median, and up to 1.7."]}, "structure": {"cell": {"a": 7.913, "b": 8.429, "c": 5.925}, "sites": [["Bi", "4g", 0.1756, 0.3264, 0], ["Fe", "4e", 0, 0, 0.2612], ["Fe", "4h", 0.1506, 0.6638, 0.5], ["O", "2d", 0, 0.5, 0.5], ["O", "4g", 0.1539, 0.068, 0], ["O", "4h", 0.1366, 0.0926, 0.5], ["O", "8i", 0.1261, 0.7964, 0.2457]], "relaxed_in": "PBEsol", "starting_structure": "a measured one from the Crystallography Open Database", "before_relaxation": {"space_group": "Pbam", "cell": {"a": 7.905, "b": 8.428, "c": 6.005}, "sites": [["Bi", "4g", 0.1761, 0.3285, 0], ["Fe", "4e", 0, 0, 0.257], ["Fe", "4h", 0.149, 0.666, 0.5], ["O", "2d", 0, 0.5, 0.5], ["O", "4g", 0.143, 0.085, 0], ["O", "4h", 0.137, 0.082, 0.5], ["O", "8i", 0.127, 0.802, 0.243]]}}, "values": {"volume_Å3_per_atom": 13.17, "density_g_per_cm3": 6.6, "formation_energy_eV_per_atom": -1.253, "band_gap_eV": 0.51, "least_direct_gap_eV": 0.51, "magnetic_order": "antiferromagnetic", "net_spin_moment_μB_per_formula_unit": 0.0, "largest_atomic_spin_moment_μB": 3.38}, "measured": ["Measured at an unlisted temperature: a = 7.905 Å, b = 8.428 Å and c = 6.005 Å (Niizeki and Wachi, Zeitschrift für Kristallographie 127, 173, 1968; COD 9008148). The relaxed volume is 1.2% smaller. In the measured cell, the relaxed fractional coordinates put every atom within 0.17 Å of its measured place."], "notes_on_the_results": {"notes": ["Relaxed Bi₂Fe₄O₉: space group Pbam, 30 atoms in the primitive cell, 13.17 Å³ per atom, 6.60 g/cm³", "Neighbours: Bi has 6 O (4 at 2.16 to 2.44 and 2 at 2.98 Å) [4 more O at 3.57 to 3.58 Å]. Fe1 has 6 O (2 at 1.94, 2 at 1.99 and 2 at 2.05 Å) [FeO₆ octahedron, angles 82 to 96°]. Fe2 has 4 O (1 at 1.79, 1 at 1.82 and 2 at 1.89 Å) [FeO₄ tetrahedron, angles 106 to 112°]. O1 has 2 Fe at 1.82 Å (180° apart). O2 has 2 Fe at 2.05 Å and 2 Bi at 2.18 and 2.44 Å. O3 has 3 Fe (1 at 1.79 and 2 at 1.94 Å). O4 has 2 Fe at 1.89 and 1.99 Å and 2 Bi at 2.16 and 2.98 Å. The shortest Fe–Fe distance is 2.83 Å and Bi–Fe 3.34 Å.", "DFT ends in this structure both from the starting structure and from a learned potential's guess.", "Formation energy: −1.253 eV per atom, from rhombohedral Bi (space group R-3m), hcp Fe (space group P6_3/mmc, antiferromagnetic in PBEsol, unlike the real metal; PBEsol puts this form 37 meV per atom lower than bcc Fe) and O₂ molecules.", "Magnetism: antiferromagnetic, with no net moment. Spins are parallel out to 2.83 Å, and opposed in all of the Fe1–Fe1 pairs at 3.10 Å and in all of the Fe1–Fe2 pairs at 3.39 Å. The spins form alternating (001) layers, 1.4 to 3.1 Å apart. The pairs that O bridges at over 140° are Fe–O–Fe at 3.65 Å (180°), all parallel. The moments within atomic spheres, whose radii are about 0.4 of each atom's shortest bond and so grow with it, are Fe1 ±3.38, Fe2 ±3.16, O1 ±0.32, O4 ±0.04 μB.", "This is the lowest state found from 62 collinear starts. On one structure close to the final one, rougher runs with fewer k-points give the states these energies in meV per Fe, by the share of pairs that are opposed: this order (none of Fe1–Fe1 at 2.83 Å, all at 3.10 Å, all of Fe1–Fe2 at 3.39 Å and none of Fe2–Fe2 at 3.65 Å), −332; none of Fe1–Fe1 at 2.83 Å, none at 3.10 Å, all of Fe1–Fe2 at 3.39 Å and none of Fe2–Fe2 at 3.65 Å, −314; all of Fe1–Fe1 at 2.83 Å, all at 3.10 Å, half of Fe1–Fe2 at 3.39 Å and all of Fe2–Fe2 at 3.65 Å, −265; parallel (1.3 to 3.2 μB on Fe), 0. With each relaxed and with the full k-points, this state lies 174 meV per Fe below parallel spins. The list leaves out further states, from −183 up. In the list, the state at 0 is a metal.", "Band gap (PBEsol): 0.51 eV, direct. That is in the zone of the magnetic cell, which is twice as large as the crystal's primitive cell and folds its bands. Spin–orbit coupling, which is left out, may narrow or close this gap. In our tests on 266 insulators with bismuth, pooled over methods from PBE and r²SCAN to hybrids and G₀W₀, it took 0.45 eV off the gap in the median, and up to 1.7."]}, "run_times": {"this_calculation": ["The learned potential PET-OMat, first guess at the structure, which DFT may not use (30 atoms): 10 s on 4 vCPUs (AMD EPYC).", "PBEsol single point, 19 runs (30 atoms): from 13 s (48 k-points, light settings) to 1.9 min (48 k-points, spin-polarised, light settings) on 4 vCPUs, summing to 13 min.", "PBEsol single point, 55 runs (spin-polarised): from 7 s (30 atoms, 48 k-points, light settings) to 92 s (60 atoms, 150 k-points) on 16 vCPUs, summing to 21 min.", "PBEsol relaxation, 8 runs (spin-polarised): from 14 s (30 atoms, 120 k-points, 2 steps) to 3.2 min (60 atoms, 60 k-points, 9 steps) on 16 vCPUs, summing to 9.2 min.", "PBEsol single point with band energies, 3 runs (60 atoms, 72 k-points, spin-polarised): from 39 s (bands at 7 k-points) to 1.7 min (bands at 66 k-points) on 16 vCPUs (AMD EPYC), summing to 3.1 min.", "Together these used 9.8 vCPU-hours."]}}